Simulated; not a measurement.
{"series": "Ions by the loss of a monomer from the dimer of AlX3, in the gas", "what_changes": "the ligand X", "about": "These values are gathered from the members' own records, and the series may have further members that aren't given here. A pair of members is compared in the methods that have both. The methods disagree on it if two put it in opposite orders, each by more than any stated margin, and it's otherwise too close to tell if one is within that margin. Signs are counted likewise. A percentage is null where the mean size is within the margin. Agreement between methods doesn't show that they're right.", "quantities": [{"quantity": "the threshold at 0 K of dissociative ionisation, in eV", "methods_and_checks": ["A threshold is the least energy that an electron has to bring for the parts at rest, with no barrier or resonance calculated, and a negative one means that the step gives out energy. Single points in PySCF, in a triple-zeta basis with diffuse functions (quadruple zeta for CCSD(T)), on ωB97X-D3(BJ) structures, with a shared spin–orbit shift and, unless the value is vertical, zero-point energy. A member may never have been made. Each ion has the lowest form that any start reached. Other isomers weren't searched for, and may lie lower. The check that follows covers only the members that are marked as within it. On 16 measured thresholds of dissociative ionisation (of halomethanes, three hydrides and three carbonyls), ωB97M-V is off by a mean of 0.25 eV (2.1%), which passes the limit of 3% that was set beforehand, as do its trends."], "members": [{"member": "e⁻ + [AlH3]2 → AlH3⁺ + AlH3 + 2 e⁻ (X = H)", "ωB97M-V": 11.76, "PBE0-D3(BJ)": 11.76, "r²SCAN-D4": 11.75, "B2GP-PLYP-D3(BJ)": 11.76, "CCSD(T)": 11.91}, {"member": "e⁻ + Al2Me6 → AlMe3⁺ + AlMe3 + 2 e⁻ (X = Me)", "ωB97M-V": 9.75, "PBE0-D3(BJ)": 9.7, "r²SCAN-D4": 9.63, "B2GP-PLYP-D3(BJ)": 9.68, "CCSD(T)": 9.81}, {"member": "e⁻ + [AlF3]2 → AlF3⁺ + AlF3 + 2 e⁻ (X = F)", "note": "ωB97M-V is 0.46 eV from CCSD(T) for this value, so the main value is unsure.", "ωB97M-V": 16.24, "PBE0-D3(BJ)": 16.03, "r²SCAN-D4": 15.93, "B2GP-PLYP-D3(BJ)": 16.49, "CCSD(T)": 16.71}, {"member": "e⁻ + Al2Cl6 → AlCl3⁺ + AlCl3 + 2 e⁻ (X = Cl)", "ωB97M-V": 12.73, "PBE0-D3(BJ)": 12.6, "r²SCAN-D4": 12.48, "B2GP-PLYP-D3(BJ)": 12.77, "CCSD(T)": 12.85}, {"member": "e⁻ + [AlBr3]2 → AlBr3⁺ + AlBr3 + 2 e⁻ (X = Br)", "ωB97M-V": 11.67, "PBE0-D3(BJ)": 11.58, "r²SCAN-D4": 11.44, "B2GP-PLYP-D3(BJ)": 11.71, "CCSD(T)": 11.72}, {"member": "e⁻ + [AlI3]2 → AlI3⁺ + AlI3 + 2 e⁻ (X = I)", "ωB97M-V": 10.51, "PBE0-D3(BJ)": 10.45, "r²SCAN-D4": 10.18, "B2GP-PLYP-D3(BJ)": 10.51, "CCSD(T)": 10.37}, {"member": "e⁻ + [Al(NMe2)3]2 → Al(NMe2)3⁺ + Al(NMe2)3 + 2 e⁻ (X = NMe2, dimethylamido)", "ωB97M-V": 9.61, "PBE0-D3(BJ)": 9.42, "r²SCAN-D4": 9.2, "B2GP-PLYP-D3(BJ)": 9.58}], "agreement": {"margin": 0.05, "all methods": {"on_each_member's_sign": {"agree": 7, "disagree": 0}, "on_each_pair's_order": {"agree": 20, "disagree": 0, "too_close_to_tell": 1}}, "PBE0-D3(BJ) against ωB97M-V": {"on_each_member's_sign": {"agree": 7, "disagree": 0}, "on_each_pair's_order": {"agree": 21, "disagree": 0}, "mean_difference": -0.104, "mean_absolute_difference_as_percent_of_the_mean_size": 0.9, "mean_absolute_difference_in_changes_between_members_as_percent_of_their_mean_size": 3.6}, "r²SCAN-D4 against ωB97M-V": {"on_each_member's_sign": {"agree": 7, "disagree": 0}, "on_each_pair's_order": {"agree": 21, "disagree": 0}, "mean_difference": -0.237, "mean_absolute_difference_as_percent_of_the_mean_size": 2.0, "mean_absolute_difference_in_changes_between_members_as_percent_of_their_mean_size": 6.3}, "B2GP-PLYP-D3(BJ) against ωB97M-V": {"on_each_member's_sign": {"agree": 7, "disagree": 0}, "on_each_pair's_order": {"agree": 20, "disagree": 0, "too_close_to_tell": 1}, "mean_difference": 0.0329, "mean_absolute_difference_as_percent_of_the_mean_size": 0.5, "mean_absolute_difference_in_changes_between_members_as_percent_of_their_mean_size": 4.2}, "CCSD(T) against ωB97M-V": {"on_each_member's_sign": {"agree": 6, "disagree": 0}, "on_each_pair's_order": {"agree": 15, "disagree": 0}, "mean_difference": 0.118, "mean_absolute_difference_as_percent_of_the_mean_size": 1.4, "mean_absolute_difference_in_changes_between_members_as_percent_of_their_mean_size": 8.7}}}, {"quantity": "the threshold at 0 K of dissociative attachment, with the electron on what remains, in eV", "methods_and_checks": ["A threshold is the least energy that an electron has to bring for the parts at rest, with no barrier or resonance calculated, and a negative one means that the step gives out energy. Single points in PySCF, in a triple-zeta basis with diffuse functions (quadruple zeta for CCSD(T)), on ωB97X-D3(BJ) structures, with a shared spin–orbit shift and, unless the value is vertical, zero-point energy. A member may never have been made. Each ion has the lowest form that any start reached. Other isomers weren't searched for, and may lie lower. Thresholds of attachment aren't checked against measurements."], "members": [{"member": "e⁻ + [AlH3]2 → AlH3⁻ + AlH3 (X = H)", "ωB97M-V": 1.13, "PBE0-D3(BJ)": 1.04, "r²SCAN-D4": 1.02, "B2GP-PLYP-D3(BJ)": 1.17, "CCSD(T)": 1.08}, {"member": "e⁻ + Al2Me6 → AlMe3⁻ + AlMe3 (X = Me)", "ωB97M-V": 1.04, "PBE0-D3(BJ)": 0.95, "r²SCAN-D4": 0.91, "B2GP-PLYP-D3(BJ)": 0.95, "CCSD(T)": 0.87}, {"member": "e⁻ + [AlF3]2 → AlF3⁻ + AlF3 (X = F)", "ωB97M-V": 1.25, "PBE0-D3(BJ)": 1.0, "r²SCAN-D4": 1.1, "B2GP-PLYP-D3(BJ)": 1.18, "CCSD(T)": 1.21}, {"member": "e⁻ + Al2Cl6 → AlCl3⁻ + AlCl3 (X = Cl)", "ωB97M-V": 0.1, "PBE0-D3(BJ)": -0.05, "r²SCAN-D4": -0.12, "B2GP-PLYP-D3(BJ)": 0.07, "CCSD(T)": -0.01}, {"member": "e⁻ + [AlBr3]2 → AlBr3⁻ + AlBr3 (X = Br)", "ωB97M-V": -0.21, "PBE0-D3(BJ)": -0.32, "r²SCAN-D4": -0.45, "B2GP-PLYP-D3(BJ)": -0.19, "CCSD(T)": -0.35}, {"member": "e⁻ + [AlI3]2 → AlI3⁻ + AlI3 (X = I)", "ωB97M-V": -0.58, "PBE0-D3(BJ)": -0.61, "r²SCAN-D4": -0.88, "B2GP-PLYP-D3(BJ)": -0.47, "CCSD(T)": -0.77}, {"member": "e⁻ + [Al(NMe2)3]2 → Al(NMe2)3⁻ + Al(NMe2)3 (X = NMe2, dimethylamido)", "ωB97M-V": 2.41, "PBE0-D3(BJ)": 2.15, "r²SCAN-D4": 2.0, "B2GP-PLYP-D3(BJ)": 2.37}], "agreement": {"margin": 0.05, "all methods": {"on_each_member's_sign": {"agree": 6, "disagree": 1}, "on_each_pair's_order": {"agree": 19, "disagree": 0, "too_close_to_tell": 2}}, "PBE0-D3(BJ) against ωB97M-V": {"on_each_member's_sign": {"agree": 6, "disagree": 0, "too_close_to_tell": 1}, "on_each_pair's_order": {"agree": 19, "disagree": 0, "too_close_to_tell": 2}, "mean_difference": -0.14, "mean_absolute_difference_as_percent_of_the_mean_size": 14.6, "mean_absolute_difference_in_changes_between_members_as_percent_of_their_mean_size": 8.3}, "r²SCAN-D4 against ωB97M-V": {"on_each_member's_sign": {"agree": 6, "disagree": 1}, "on_each_pair's_order": {"agree": 21, "disagree": 0}, "mean_difference": -0.223, "mean_absolute_difference_as_percent_of_the_mean_size": 23.2, "mean_absolute_difference_in_changes_between_members_as_percent_of_their_mean_size": 10.3}, "B2GP-PLYP-D3(BJ) against ωB97M-V": {"on_each_member's_sign": {"agree": 7, "disagree": 0}, "on_each_pair's_order": {"agree": 20, "disagree": 0, "too_close_to_tell": 1}, "mean_difference": -0.00857, "mean_absolute_difference_as_percent_of_the_mean_size": 6.0, "mean_absolute_difference_in_changes_between_members_as_percent_of_their_mean_size": 6.8}, "CCSD(T) against ωB97M-V": {"on_each_member's_sign": {"agree": 5, "disagree": 0, "too_close_to_tell": 1}, "on_each_pair's_order": {"agree": 15, "disagree": 0}, "mean_difference": -0.117, "mean_absolute_difference_as_percent_of_the_mean_size": 16.2, "mean_absolute_difference_in_changes_between_members_as_percent_of_their_mean_size": 8.1}}}]}